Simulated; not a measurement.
{"formula": "Y3CoGa3", "space_group": "C2/m", "property": "Bader charges", "method": {"name": "r²SCAN, with Bader's analysis of the density", "program": "our DFT code", "known_error": "In our tests on over 100 crystals, our DFT code's and VASP's mean charges of an element differed by 0.01 e in the median, and by about 0.3 e at most, in perchlorates, where our DFT code's match a calculation with all the electrons."}, "notes": ["Sites are numbered by element in the order of the structure's list, and are given only where an element's atoms differ by 0.05 e or more.", "A Bader charge is not an oxidation state: in a salt it's usually smaller, and in an alloy it also counts how the atoms share the space.", "Our own script averages the atoms' charges, and gives any maximum of the density on a bond between two like atoms of a non-metal or metalloid to those atoms.", "Electrons between the atoms, as in an electride, count as an atom's unless the density has a maximum there.", "The remaining notes are on the crystal's structure and ground state.", "r²SCAN puts the magnetic metals Cr, Fe and Co too low in energy beside many of their compounds, so one that has been made can seem unstable, most of all where that element is among its competing phases.", "r²SCAN can give a metal moments that are too large, or that the real one lacks, and can choose the wrong order."], "caution": "The crystal's structure or ground state is in some doubt; see the notes after the results.", "structure": {"cell": {"a": 10.698, "b": 4.287, "c": 14.121, "beta": 110.99}, "sites": [["Y", "4i", 0.0369, 0, 0.385], ["Y", "4i", 0.1014, 0, 0.9225], ["Y", "4i", 0.2476, 0, 0.2314], ["Co", "4i", 0.2575, 0, 0.5918], ["Ga", "4i", 0.3567, 0, 0.4563], ["Ga", "4i", 0.3889, 0, 0.9228], ["Ga", "4i", 0.4552, 0, 0.7616]], "relaxed_in": "r²SCAN", "starting_structure": "a calculated one from the Alexandria database"}, "values": {"mean_charges_e": {"Y": 1.58, "Co": -0.77, "Ga": -1.32}, "charges_of_unlike_sites_e": {"Ga1": -0.8, "Ga2": -1.6, "Ga3": -1.57}, "mean_basin_volumes_Å3": {"Y": 17.4, "Co": 19.1, "Ga": 26.7}}, "ground_state": {"method": "r²SCAN", "program": "our DFT code", "energy_above_hull_meV_per_atom": 42, "magnetic_order": "antiferromagnetic"}, "notes_on_the_results": {"notes": ["The remaining notes are on the crystal's structure and ground state.", "A non-collinear magnetic order, of which none was calculated, is likely to be lower.", "In its magnetic order, a distortion shifts atoms by up to 0.04 Å, which is averaged out in the structure that is given."]}, "run_times": {"this_property": ["Our DFT code, r²SCAN single point with Bader charges (28 atoms, 162 k-points, spin-polarised): 3.5 min on 32 vCPUs (AMD EPYC)."]}}